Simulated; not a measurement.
{"formula": "Lu2WO6", "space_group": "P2/c", "property": "vacancy", "of": {"defect": "Lu vacancy", "site": ["Lu", "4g", 0.2963, 0.3167, 0.9213], "charge": 0}, "method": {"name": "r²SCAN supercell, relaxed in a fixed cell", "program": "dft", "known_error": "In 25 pure metals the vacancy's energy was 0.3 eV from the measured one on average and up to 1.1 eV off, and five vacancies other than O's in compounds with a gap were 0.2 to 1.1 eV too low; no alloy or metallic compound was checked, and of magnetic compounds only two oxides, whose O vacancies were 0.3 and 0.9 eV too high."}, "notes": ["Those differ slightly, which adds to the error of any difference between the runs, and can by itself fail a check.", "It is in a supercell of 72 atoms that repeats every 9.2 Å.", "In the compound the chemical potential of Lu is at most its element's, and wherever it is lower, the vacancy costs less by as much.", "Only the neutral defect was calculated, though in a crystal with a gap a charged one may cost less.", "An element's sites are numbered in the order in which the structure lists them.", "The values leave out spin–orbit coupling.", "The remaining notes are on the crystal's structure and ground state.", "In a wide-gap oxide of Ti, V, Nb, Ta, Mo or W, the gap in r²SCAN is typically 0 to 15% below the measured edge of absorption, by our tests.", "With spin–orbit coupling a gap in r²SCAN is usually too narrow, so it needn't be nearer the real one than the gap without."], "caution": "Some of these results are doubtful; see the notes after them.", "structure": {"cell": {"a": 7.536, "b": 5.258, "c": 11.195, "beta": 104.74}, "sites": [["Lu", "2e", 0, 0.1833, 0.25], ["Lu", "2f", 0.5, 0.2395, 0.25], ["Lu", "4g", 0.2963, 0.3167, 0.9213], ["W", "4g", 0.2213, 0.2438, 0.6132], ["O", "4g", 0.012, 0.142, 0.8863], ["O", "4g", 0.1326, 0.3466, 0.4499], ["O", "4g", 0.2105, 0.4827, 0.2291], ["O", "4g", 0.2894, 0.036, 0.7744], ["O", "4g", 0.3476, 0.0332, 0.0696], ["O", "4g", 0.4396, 0.4588, 0.604]], "relaxed_in": "r²SCAN", "starting_structure": "a measured one from the Crystallography Open Database"}, "values": {"formation_energy_with_its_atom_put_in_its_element_eV": 13.12, "the_same_with_no_atom_moved_eV": 15.7, "element_as": "hcp Lu (space group P6_3/mmc, ferromagnetic in r²SCAN, unlike the real metal; the moments lower that metal by about 25 meV per Lu atom)", "change_of_net_moment_muB": 1.0}, "ground_state": {"method": "r²SCAN", "program": "dft", "energy_above_hull_meV_per_atom": 0, "magnetic_order": "none"}, "notes_on_the_results": {"notes": ["Of the sites that DFT relaxed, the cheapest is Lu3.", "Relaxing moves the nearest atoms: 7 O by between 0.35 Å inwards and 0.43 Å outwards. That counts only the distance from the site, and the whole move is up to 0.92 Å. The distances that shorten by 0.4 Å or more, to under 3.6 Å, are 1 O–O from 3.09 to 1.32 Å, 1 Lu–O from 4.16 to 3.34 Å, 1 Lu–O from 4.00 to 3.34 Å, 2 O–W from 3.72 to 3.04 Å, 2 O–O from 3.33 to 2.92 Å, 1 O–O from 4.43 to 3.46 Å and 1 more, which may include new bonds.", "The crystal's gap in r²SCAN is 3.54 eV, and the vacancy leaves 1.0 empty states in it, about 1.3 eV above the valence band. Its filled levels lie up to about 0.1 eV above the valence band.", "Many real oxides, nitrides and halides trap a hole on one or two anions beside a cation's vacancy, and a functional without exact exchange tends to spread it. So such a vacancy's empty levels may lie much deeper in the gap, and nothing here shows that it is a shallow acceptor.", "A learned potential (PET-OMat) gave DFT its first guesses. It also pushed the atoms around this vacancy to look for other minima, and the lowest that it reached in that way led DFT to the form that counts. Such a search can miss a still lower one. 12 further starting structures for DFT had a new bond between two of the vacancy's anions. Those gave no clearly lower form. Also relaxed: Lu3 from a starting structure with bonded anions, 0.72 eV higher (its largest move is O's 1.09 Å and its shortest new contact is O–O at 1.33 Å); Lu3 from a starting structure with bonded anions, 0.81 eV higher (its largest move is O's 1.67 Å, its shortest new contact is O–O at 1.31 Å and its highest filled level lies about 0.6 eV above the valence band); Lu1 from a pushed guess, 0.86 eV higher (its largest move is O's 1.71 Å and its shortest new contact is O–O at 1.31 Å); Lu2 from a pushed guess, 0.89 eV higher; Lu1 from a starting structure with bonded anions, 0.98 eV higher; Lu1 from a starting structure with bonded anions, 1.08 eV higher; Lu2 from a starting structure with bonded anions, 1.10 eV higher; Lu3 from its first guess, 1.14 eV higher; Lu3 from a starting structure with bonded anions, 1.18 eV higher; Lu3 from a starting structure with bonded anions, 1.23 eV higher; Lu3 from the undistorted crystal, 1.30 eV higher; Lu1 from a starting structure with bonded anions, 1.31 eV higher; and 6 more.", "The remaining notes are on the crystal's structure and ground state.", "Learned potentials relaxed some other structures of this formula and put them higher, and DFT didn't calculate them, so one may still be lower.", "The ground state's band edges weren't searched for again with spin–orbit coupling, so its gap with that may be too wide."]}, "run_times": {"this_property": ["The learned potential PET-OMat, relaxations of a supercell with a vacancy (71 atoms, 3 defect positions): 2.4 min on 16 vCPUs (AMD EPYC).", "r²SCAN relaxation in a fixed cell, 39 runs (9 k-points): from 43 s (71 atoms, 7 steps) to 4.5 min (71 atoms, spin-polarised, 16 steps) on 16 vCPUs (AMD EPYC), summing to 74 min.", "r²SCAN single point, 44 runs: from 14 s (36 atoms, 36 k-points) to 1.7 min (71 atoms, 18 k-points, spin-polarised) on 16 vCPUs (AMD EPYC), summing to 44 min.", "r²SCAN single point (36 atoms, 18 k-points): 23 s on 4 vCPUs (AMD EPYC).", "r²SCAN single point, 3 runs (71 atoms, 9 k-points, spin-polarised): 2.8 to 3.2 min each on 16 vCPUs (AMD EPYC), summing to 8.9 min.", "Together these used 34 vCPU-hours.", "Its runs, timed or not, include those on the perfect crystal, but not any shared ones behind its element's energy."]}}